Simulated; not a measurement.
{"formula": "Sr3CaSb2", "space_group": "Ibam", "property": "relaxed structure and formation energy", "method": {"name": "r²SCAN+rVV10", "program": "dft", "known_error": "On compounds with a large volume per atom in our tests, it missed measured formation enthalpies by 0.06 eV per atom and volumes by 1.7% on average. Its competing phases and elements may have used any of our builds. Put on one zero, their energies agreed within 0.13 meV per atom in nine of ten, but about one magnetic run in fifty ended in another state."}, "notes": ["A learned potential took the relaxation's first steps, and DFT finished it. No distortion of lower symmetry was looked for, except any that an order of spins or orbitals brings, so the crystal may be unstable against one.", "The values with spin–orbit coupling rest on a further run, with no atom moved and the spins started along c. All the others leave it out.", "The hull is built from a list of measured and predicted phases of these elements, in the same method. Most of those were relaxed by a learned potential and then loosely by DFT, which in a few left the potential's cell as it was.", "The states at the Fermi level are averaged over about 0.1 eV.", "A label such as Sr1 counts that element's sites, in the structure's order.", "The formation energy is relative to fcc Sr (ferromagnetic in r²SCAN+rVV10, unlike the real metal; the moments lower that metal by about 8 meV per Sr atom), fcc Ca and rhombohedral Sb."], "caution": "Some of these results are doubtful; see the notes after them.", "values": {"formation_energy_eV_per_atom": -1.032, "energy_above_hull_meV_per_atom": 74, "cohesive_energy_eV_per_atom": 3.3, "band_gap_eV": 0.0, "states_at_fermi_level_per_eV_per_atom": 0.1, "unenhanced_sommerfeld_coefficient_mJ_per_K2_per_mol_of_atoms": 0.23, "density_g_per_cm3": 4.29, "volume_Å3_per_atom": 35.27, "magnetic_order": "ferromagnetic", "kind_of_order_is_decided_in_this_method": false, "net_moment_μB_per_formula_unit": 2.0, "formation_energy_with_spin_orbit_eV_per_atom": -1.032, "band_gap_with_spin_orbit_eV": 0.0, "states_at_fermi_level_with_spin_orbit_per_eV_per_atom": 0.1, "dimensions_of_bonding": 3, "is_polar": false, "nearest_neighbours_Å": {"Ca–Sb": 3.37, "Sr–Sb": 3.39}, "neighbours": {"Sr1": "4 Sb at 3.41 Å, 6 Sr (2 at 3.44 and 4 at 4.01 Å) and 2 Ca at 3.45 Å", "Sr2": "5 Sb at 3.39 to 3.60 Å, 2 Ca at 3.98 Å and 6 Sr (2 at 4.01, 2 at 4.30 and 2 at 4.31 Å)", "Ca": "4 Sb at 3.37 Å, 2 Ca at 3.44 Å and 6 Sr (2 at 3.45 and 4 at 3.98 Å)", "Sb": "2 Ca at 3.37 Å and 7 Sr at 3.39 to 3.60 Å"}, "lowest_mixture_of_other_formulas": [{"formula": "SrCaSb", "space_group": "I4/mmm", "share_of_atoms": 0.5, "formation_energy_eV_per_atom": -1.124, "structure_is_from": "Alexandria"}, {"formula": "Sr5Sb3", "space_group": "P6_3/mcm", "share_of_atoms": 0.444, "formation_energy_eV_per_atom": -1.224, "structure_is_from": "the Materials Project"}, {"formula": "Sr", "share_of_atoms": 0.056}], "energy_above_that_mixture_meV_per_atom": 74}, "structure": {"cell": {"a": 6.899, "b": 17.82, "c": 6.884}, "sites": [["Sr", "4a", 0, 0, 0.25], ["Sr", "8j", 0.2465, 0.3224, 0], ["Ca", "4b", 0.5, 0, 0.25], ["Sb", "8j", 0.2447, 0.6324, 0]], "relaxed_in": "r²SCAN+rVV10", "before_relaxation": {"source": "a calculated one from the Alexandria database", "space_group": "Ibam", "cell": {"a": 6.981, "b": 17.903, "c": 6.964}, "sites": [["Sr", "4a", 0, 0, 0.25], ["Sr", "8j", 0.2453, 0.3221, 0], ["Ca", "4b", 0.5, 0, 0.25], ["Sb", "8j", 0.2437, 0.6315, 0]]}}, "notes_on_the_results": {"notes": ["Another structure of this formula, one from Alexandria in space group Immm, lies 48 meV per atom below the crystal. That structure has a formation energy of −1.080 eV per atom and 35.8 Å³ per atom, and is listed with 6 atoms in its primitive cell. On its own mesh of k-points, that structure's gap is zero in r²SCAN+rVV10.", "The magnetic order is undecided, since the lowest states are too close to rank with confidence. DFT often gives a metal weak moments that the real one lacks, so this one's may not be real.", "It has no gap, as the valence and conduction bands overlap, by at least 0.27 eV.", "With spin–orbit coupling it has no gap, as the valence and conduction bands, of both spins together, overlap by at least 0.27 eV. Without it there is none, as they overlap by at least 0.27 eV. The two overlaps come from different k-points, so a change in them needn't all be the coupling's."]}, "run_times": {"relaxation_and_ground_state": ["The learned potential PET-MAD, first guess at the structure, which DFT may not use (12 atoms): 11 s on 4 vCPUs (Intel Xeon).", "r²SCAN+rVV10 single point, 2 runs (12 atoms): 25 s (120 k-points, light settings) and 31 s (24 k-points, spin-polarised) on 4 vCPUs (Intel Xeon).", "r²SCAN+rVV10 single point, 19 runs (spin-polarised, light settings): from 5 s (12 atoms, 120 k-points) to 70 s (24 atoms, 64 k-points) on 16 vCPUs, summing to 8.8 min.", "r²SCAN+rVV10 relaxation, 3 runs (spin-polarised): from 16 s (12 atoms, 200 k-points, 2 steps) to 61 s (12 atoms, 120 k-points, 6 steps) on 16 vCPUs, summing to 1.9 min.", "r²SCAN+rVV10 single point with band energies, 4 runs (12 atoms, 200 k-points, spin-polarised): from 11 s (bands at 30 k-points) to 46 s (bands at 108 k-points) on 16 vCPUs, summing to 1.7 min.", "r²SCAN+rVV10 single point with density of states (12 atoms, 64 k-points, 512-point k-mesh for the density of states, spin-polarised): 37 s on 16 vCPUs (Intel Xeon).", "r²SCAN+rVV10+SOC single point with density of states (12 atoms, 64 k-points, 512-point k-mesh for the density of states): 1.7 min on 16 vCPUs (Intel Xeon).", "r²SCAN+rVV10+SOC single point with band energies (12 atoms, 64 k-points, bands at 15 k-points): 47 s on 16 vCPUs (Intel Xeon).", "Together these used 4.2 vCPU-hours."]}}